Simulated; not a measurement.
{"formula": "CaIn2S4", "space_group": "Cccm", "property": "point defect", "of": {"defect": "Sn on In's site"}, "method": {"name": "r²SCAN supercell at one k-point, searched from several starting structures in PBEsol, corrected for its size, and set against HSE06's band edges", "program": "VASP 6.6.1, with our DFT code for the band edges and the permittivity, and pydefect 0.10.1 for the correction"}, "notes": ["Charges from +1 to −1 were calculated, in a supercell of 56 atoms whose images lie 12.1 Å apart. There, at one mean-value k-point, away from Γ, VASP relaxed eleven defect structures with PBEsol, and then, with r²SCAN, the best at each charge that the defect held. A relaxation stops, often at its first step in the second functional, once it is predicted to gain under 4 meV more in the first or 8 meV in the second, and that gain is counted. One that runs out of steps may have up to 50 meV left. The size correction (after Kumagai and Oba) uses a static permittivity of 10.2 to 14.9 by axis.", "The remaining notes are on the crystal's structure and ground state.", "The gap in r²SCAN is typically 20 to 30% too narrow, by our tests."], "caution": "Some of these results are doubtful; see the notes after them.", "structure": {"cell": {"a": 6.544, "b": 10.208, "c": 10.259}, "sites": [["Ca", "4a", 0, 0, 0.25], ["In", "8l", 0.0036, 0.2813, 0], ["S", "8k", 0.25, 0.25, 0.1818], ["S", "8l", 0.2117, 0.9292, 0]], "relaxed_in": "r²SCAN", "starting_structure": "a calculated one from the Open Quantum Materials Database"}, "values": {"host_band_gap_eV": 3.11, "stable_charges": [1, 0, -1], "transition_levels": [{"charges": "+1/0", "above_valence_band_eV": 2.2, "below_conduction_band_eV": 0.91}, {"charges": "0/-1", "above_valence_band_eV": 2.26, "below_conduction_band_eV": 0.85}], "formation_energy_with_fermi_level_at_valence_band_top_eV": {"+1": -1.36, "0": 0.84, "-1": 3.1}, "formation_energy_with_fermi_level_in_mid_gap_eV": 0.2, "growth_for_these_energies": {"favours_the_defect": "most", "chemical_potentials_from_elements_at_0_K_eV": {"Sn": -0.47, "In": -1.16}, "in_equilibrium_with": ["the phases into which the crystal would decompose, in its place", "solid In₂S₃ from the Materials Project", "solid Sn₂S₃ from the Materials Project"]}, "unpaired_electrons": {"+1": 0, "0": 1, "-1": 0}, "capture_of_a_carrier": {"charge_before": 0, "captures": "hole", "zero_phonon_line_eV": 2.2, "relaxation_energy_eV": 0.83, "mean_phonon_energy_meV": 27, "huang_rhys_factor": 30.6, "classical_barrier_to_nonradiative_capture_eV": 0.57, "emission_peak_if_radiative_eV": 1.37, "emission_width_at_300_K_eV": 0.51}}, "ground_state": {"method": "r²SCAN", "program": "our DFT code", "energy_above_hull_meV_per_atom": 41, "magnetic_order": "none"}, "notes_on_the_results": {"notes": ["Aligned by the mean electrostatic potential, HSE06's valence-band top lies 0.39 eV below r²SCAN's, and its conduction-band bottom 0.09 eV above r²SCAN's, whose gap is 2.63 eV with the supercell's settings. Unless it is said below, a deep level stays put while those edges move, so its depth changes by that edge's shift.", "At a charge of +1, it has 4 S at 2.38 to 2.47 Å, where In had 4 S at 2.43 to 2.57 Å. At a charge of 0, with one unpaired electron and 83% of the atoms' spin on one Sn and three S, it has 4 S at 2.58 to 2.61 Å, where In had 4 S at 2.43 to 2.57 Å. At a charge of −1, it has 5 S at 2.73 to 3.13 Å and 1 In at 3.28 Å, where In had 4 S at 2.43 to 2.57 Å and 1 In at 3.29 Å, and lies 0.3 Å off the site.", "These energies put the crystal 41 meV per atom above its competing phases of other formulas, so it is taken as level with them, which narrows the chemical potentials' range or fixes them.", "At a charge of 0 the defect can capture a hole from the valence-band top, which frees 2.20 eV. The atoms then move, by 4.2 amu^½ Å in mass-weighted distance, and give 0.83 eV to phonons, so the emission peaks at 1.37 eV. Of that relaxation, 0.20 eV is the correction for the cell's size, mostly for the ions' polarisation beyond it. The motion and its forces are only those within the cell. By the forces that set off that motion, the phonons' mean energy is 27 meV, and so the Huang–Rhys factor is 31. That makes the band 0.35 eV wide at half its height in the cold, and 0.51 eV at 300 K. The two states' parabolas cross 0.57 eV up, which is the classical barrier to capture without light. Any error in HSE06's gap passes into these energies. Stiff modes rule the phonons' mean energy, so the Huang–Rhys factor is a lower bound. In our tests in GaN, this method's emission peaks were 0.15 to 0.9 eV too low.", "With the Fermi level less than 1.36 eV above the valence-band top, or less than 0.01 eV below the conduction-band bottom, its energy is below zero, so it would form until it had pushed the Fermi level back.", "The charge 0 is stable by only 0.03 eV, which is within this method's error, so it may not be stable at all. Only the nearest neighbours are listed, so longer bonds may be left out. HSE06 often makes so wide a gap too narrow, by a few tenths of an eV or, in the widest, by over 2 eV, so levels may lie further from one edge or both than is given, and one just inside the true gap may be missed. The edges' error also passes into the formation energies of charged states, and of those with a shallow or localised carrier."], "on_the_method": {"known_error": "Twenty donors' levels were 0.15 eV from measured ones on average, but the seven deeper than 0.1 eV were 0.4 off and the worst 1.4; formation energies were 0.5 eV off for Schottky and Frenkel pairs, nearly all in halides, and a like calculation of neutral oxygen vacancies was 0.8 eV off."}}, "run_times": {"this_property": ["Our DFT code, r²SCAN single point (14 atoms, 32 k-points): 16 s on 4 vCPUs (Intel Xeon).", "Our DFT code, HSE06 single point with band energies (14 atoms, 32 k-points, bands at 4 k-points): 4.3 min on 16 vCPUs (Intel Xeon).", "Our DFT code, r²SCAN single point with band energies (14 atoms, 75 k-points, bands at 4 k-points): 28 s on 4 vCPUs (Intel Xeon).", "Our DFT code, r²SCAN DFPT Γ-point phonons, permittivity and Born charges with their ground state (14 atoms, 48 k-points, further k-points of its own for the field's response): 32 s on 16 vCPUs (AMD EPYC).", "pydefect, finite-size charge corrections, 12 runs: 2 to 4 s each on 4 vCPUs, summing to 28 s.", "Its runs, timed or not, include those on the perfect crystal, and any on an element, but not those behind its hull of competing phases."]}}